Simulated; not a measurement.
{"formula": "YNbC2", "space_group": "Pnma", "property": "plasma frequency and Fermi velocity", "method": {"name": "r²SCAN", "program": "The DFT code and BoltzTraP2 26.3.1", "known_error": "In our tests on 28 metals, its plasma frequencies missed the measured ones by 13% in the median and were mostly too high, most of all in the magnets Fe and FeSn, at 1.7 and 2.6 times the measured."}, "notes": ["BoltzTraP2 interpolated the bands from 180 irreducible k-points. The sums over the Fermi surface are at 300 K, without spin–orbit coupling. The plasma frequency is Drude's, unscreened. All electrons are taken to have one mean free path λ, which isn't calculated. Correlations that make electrons heavier are left out."], "structure": {"cell": {"a": 5.75, "b": 3.503, "c": 11.085}, "sites": [["Y", "4c", 0.086, 0.25, 0.14], ["Nb", "4c", 0.4037, 0.25, 0.893], ["C", "4c", 0.1479, 0.25, 0.7524], ["C", "4c", 0.2216, 0.25, 0.4823]], "relaxed_in": "r²SCAN", "starting_structure": "a calculated one from the Alexandria database"}, "values": {"plasma_frequency_eV": 2.83, "rms_fermi_velocity_1e5_m_per_s": 3.99, "resistivity_times_mean_free_path_1e-16_ohm_m2": 26.3, "lowest_plasma_frequency_eV": 2.39, "highest_plasma_frequency_eV": 3.49, "resistivity_times_mean_free_path_along_best_axis_1e-16_ohm_m2": 19.5, "resistivity_times_mean_free_path_along_worst_axis_1e-16_ohm_m2": 33.3}, "ground_state": {"method": "r²SCAN", "program": "dft", "energy_above_hull_meV_per_atom": 46, "magnetic_order": "none"}, "notes_on_the_results": {"notes": ["The plasma frequency is 3.49 eV along a, 2.46 along c and 2.39 along b, with a root mean square of 2.83. On their own k-mesh, these sums have 0.27 states per eV and atom at the Fermi level.", "The resistivity times λ is 19.5 × 10⁻¹⁶ Ω m² along a, 30.6 along c and 33.3 along b, with a harmonic mean of 26.3."]}, "run_times": {"this_property": ["r²SCAN single point with band energies, 3 runs (16 atoms, 216 k-points): from 13 s (bands at 70 k-points) to 20 s (bands at 320 k-points) on 16 vCPUs (Intel Xeon), summing to 46 s.", "BoltzTraP2, band interpolation and Boltzmann transport, 2 runs (16 atoms, 4 bands): 4 s (70 irreducible k-points) and 4 s (180 irreducible k-points) on 4 vCPUs (AMD EPYC).", "Together these used 13 vCPU-minutes."]}}